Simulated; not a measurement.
{"property": "binding energies and charge levels of a defect pair", "host": "monoclinic HfO₂", "formula": "HfO2", "space_group": "P2_1/c", "defect": "In on a site of Hf next to an interstitial H", "symbol": "In_Hf–H_i", "method": "The defects' values and the gaps are calculated by DFT, and not measured. The main ones are the hybrid HSE06's, with PBE0's and r²SCAN's beside them where those were obtained. The program is the DFT code, a plane-wave PAW code, at 420 eV, with one mean-value k-point in each supercell. In every functional the cell is held at r²SCAN's lattice, and the host's sites and the distances between them are r²SCAN's. At each charge r²SCAN relaxed many starts in the small cell (sites, bonds made or broken, spins and random moves), and the best of those in the main cell. HSE06 then relaxed the best few at the charges that might be stable, with further starts where a carrier might settle on one atom. PBE0, whose gap is wider, relaxed HSE06's lowest states again. Charged cells have Kumagai and Oba's correction (Phys. Rev. B 89, 195205), by our own code, with the static permittivity. Band edges are the perfect crystal's in the same functional, a hybrid's from a coarse mesh plus r²SCAN's change to a fine one, and they aren't shifted to the measured gap. As a check of the size, r²SCAN's lowest structures were relaxed again in the large cell. There is no spin–orbit coupling, dispersion term or vibrational energy. Each run's spin is collinear and fixed. Open shells with no net spin were tried only on dangling bonds in a covalent crystal, or where some moments had turned over by themselves. Holes on separate anions were mostly tried only with parallel spins, so their net spin is undecided.", "known_error": "Against 60 measured levels of pairs, most of them in Si and none a deep one in an oxide, this method's HSE06 missed by 0.09 eV on average and by at most 0.42, so close levels or spins may be in the wrong order, and 14 of the 60 came out metastable or at or beyond a band's edge. Against 18 measured binding energies HSE06 missed by 0.21 eV on average and by at most 0.74, nearly always binding too strongly. Other functionals' values weren't checked against measurements. Levels in wide-gap oxides and nitrides are probably less sure, since they move with the share of exact exchange. The large cell moved about 95% of r²SCAN's levels and bindings by 0.09 eV or less, though it tends to move a layered host's further. Searching 61 defects again, with three times the random moves, found a lower state in HSE06 for 5 of them, by 0.2 to 0.5 eV, and at 7 of 183 stable charges.", "definitions": "The two parts are nearest neighbours of their kinds of site, and an interstitial lies beside its partner or on an atom beside it. A binding energy is the separate parts' energy less the pair's, so it's positive where they attract. At a fixed charge the parts share it in the cheapest way that their counted states allow, which may leave a hole (h⁺) or an electron (e⁻) to the crystal. At a given Fermi level each has its own stable charge, and electrons come and go at that level. A neutral defect is the lowest of its neutral state and its charged ones with their carriers given to the crystal, at the band's edge or self-trapped. Each charge has the lowest sites, shape and spin that were found for it, so a level may join states on unlike sites. Levels are thermodynamic. Stable charges, structures and unlabelled values are HSE06's. A level at or just beyond an edge is of a localised state, and may lie inside the real gap, above all where HSE06's is too narrow. Another functional's values are for the same charges, from its own valence band, and may lie outside its own gap. They're left out where no such state was obtained in it, or its lowest isn't counted. A state isn't counted if a carrier has over 30% of its weight spread on the far half of the atoms, so shallow, hydrogen-like levels are missing, and such a donor or acceptor shows as charged across the gap. Nor is one in which the host breaks down at an extreme charge, by joining its anions with more holes than the parts bring or by further atoms leaving their sites, though most that have a milder charge's shape do count, as do most pairs with v_O at +2. Such states weren't searched in full. A state's energy is its cell's less the perfect cell's, with its electrons exchanged at the valence band's top and no reservoir for its atoms. Its nearest atoms are in Å from its middle. An atom's moment is the spin in its share of the cell, which can be a neighbour's dangling bond's. A small v is a vacancy.", "notes_with_values_in_HSE06_unless_they_name_another_method": ["Some of these results are doubtful; see the notes after them."], "band_gap_eV": {"HSE06": 5.69, "PBE0": 6.45, "r2SCAN": 4.59}, "binding_energies": {"at_fixed_charge": [{"reaction": "In_Hf(0) + H_i(+1) → In_Hf–H_i(+1)", "binding_eV": {"HSE06": 0.29, "PBE0": 0.29}}, {"reaction": "In_Hf(-1) + H_i(+1) → In_Hf–H_i(0)", "binding_eV": {"HSE06": 0.48, "PBE0": 0.48, "r2SCAN": 0.47, "r2SCAN_in_the_large_cell": 0.48}}, {"reaction": "In_Hf(-1) + H_i(-1) → In_Hf–H_i(-2)", "binding_eV": {"HSE06": -0.13, "PBE0": -0.13, "r2SCAN": -0.13, "r2SCAN_in_the_large_cell": -0.14}}], "by_fermi_level_in_HSE06": [{"fermi_level": "the host's own trapped hole's", "reaction": "In_Hf(+1) + H_i(+1) + e⁻ → In_Hf–H_i(+1)", "doubt": "Undecided, since in HSE06 it would move by -0.8 eV with the rearranged states that aren't counted.", "binding_eV": {"HSE06": 0.05}}, {"fermi_level": "mid-gap", "reaction": "In_Hf(-1) + H_i(+1) → In_Hf–H_i(0)", "binding_eV": {"HSE06": 0.48}}, {"fermi_level": "the conduction band's bottom", "reaction": "In_Hf(-1) + H_i(-1) → In_Hf–H_i(-2)", "binding_eV": {"HSE06": -0.13}}], "between_neutral_defects_in_HSE06": {"binding_eV": {"HSE06": 5.34}, "with_their_carriers_in_the_crystal": []}}, "stable_charges_in_HSE06": [1, 0, -2], "charge_transition_levels": [{"transition": "(+1/0)", "above_valence_band_eV": {"HSE06": 0.39, "PBE0": 0.76}, "below_conduction_band_in_HSE06_eV": 5.3}, {"transition": "(0/-2)", "above_valence_band_eV": {"HSE06": 4.36, "PBE0": 4.74, "r2SCAN": 3.55, "r2SCAN_in_the_large_cell": 3.55}, "below_conduction_band_in_HSE06_eV": 1.33}], "levels_of_metastable_charges_between": [{"transition": "(0/-1)", "above_valence_band_eV": {"HSE06": 5.59, "r2SCAN": 4.75}, "below_conduction_band_in_HSE06_eV": 0.09}, {"transition": "(-1/-2)", "above_valence_band_eV": {"HSE06": 3.12, "r2SCAN": 2.35}, "below_conduction_band_in_HSE06_eV": 2.57}], "parts_alone": {"In_Hf": {"stable_charges_in_HSE06": [1, 0, -1], "charge_transition_levels": [{"transition": "(+1/0)", "above_valence_band_eV": {"HSE06": 0.35, "PBE0": 0.73}, "below_conduction_band_in_HSE06_eV": 5.34}, {"transition": "(0/-1)", "above_valence_band_eV": {"HSE06": 0.57, "PBE0": 0.95, "r2SCAN": 0.09, "r2SCAN_in_the_large_cell": 0.07}, "below_conduction_band_in_HSE06_eV": 5.11}]}, "H_i": {"stable_charges_in_HSE06": [1, -1], "charge_transition_levels": [{"transition": "(+1/-1)", "above_valence_band_eV": {"HSE06": 4.05, "PBE0": 4.44, "r2SCAN": 3.25, "r2SCAN_in_the_large_cell": 3.24}, "below_conduction_band_in_HSE06_eV": 1.63}], "levels_of_metastable_charges_between": [{"transition": "(+1/0)", "above_valence_band_eV": {"HSE06": 5.44, "r2SCAN": 4.51}, "below_conduction_band_in_HSE06_eV": 0.25}, {"transition": "(0/-1)", "above_valence_band_eV": {"HSE06": 2.67, "r2SCAN": 1.98}, "below_conduction_band_in_HSE06_eV": 3.02}]}}, "states": [{"method": "HSE06", "charge": 1, "stable_for_fermi_levels_eV": [0.0, 0.39], "net_spin_μB": 1, "structure": "One H lies between the sites, with 1 O at 0.97 Å. One In lies on a 7-fold site of Hf, with 7 O at 2.07 to 2.51 Å and 1 H at 2.65 Å. Those two atoms are 2.65 Å apart. Its largest moments, in μB, are 0.63 on O and 0.30 on O.", "energy_eV": {"HSE06": 10109.848}, "of_which_Kumagai_Oba_correction_eV": -0.001, "nearest_atoms": ["H 0.37 1.27 -0.03", "In -0.37 -1.27 0.03", "O 0.79 0.52 -0.48", "O 1.40 2.93 0.33", "O 1.47 -2.14 0.38", "O -1.02 -2.65 -1.42", "O -1.82 0.01 1.05", "O -1.43 -2.74 1.26", "O -0.94 2.57 -1.36", "O -1.43 -0.05 -1.65", "Hf 2.73 1.51 -0.39", "O -1.39 2.52 1.23", "O 0.45 -0.47 2.26", "Hf 0.09 1.06 -2.62", "O 1.86 2.10 -2.25", "Hf -0.31 4.08 0.04", "Hf -2.53 1.45 -0.41", "Hf -0.83 1.10 2.68", "O 0.08 0.27 4.43"], "next_state_found": {"method": "HSE06", "higher_by_eV": {"HSE06": 0.05}, "net_spin_μB": 1, "structure": "One H lies between the sites, with 1 O at 0.97 Å. One In lies on a 7-fold site of Hf, with 7 O at 2.07 to 2.46 Å and 1 H at 2.58 Å. Those two atoms are 2.58 Å apart. Its largest moments, in μB, are 0.75 on O."}}, {"method": "HSE06", "charge": 0, "stable_for_fermi_levels_eV": [0.39, 4.36], "net_spin_μB": 0, "structure": "One H lies between the sites, with 1 O at 0.97 Å. One In lies on a 7-fold site of Hf, with 7 O at 2.08 to 2.39 Å and 1 H at 2.59 Å. Those two atoms are 2.59 Å apart.", "energy_eV": {"HSE06": 10110.234}, "of_which_Kumagai_Oba_correction_eV": 0, "nearest_atoms": ["H 0.37 1.24 -0.07", "In -0.37 -1.24 0.07", "O 0.78 0.54 -0.59", "O 1.38 2.93 0.30", "O 1.48 -2.17 0.29", "O -1.03 -2.63 -1.43", "O -1.48 -2.74 1.25", "O 0.42 -0.45 1.98", "O -1.95 0.00 1.03", "O -0.97 2.58 -1.39", "Hf 2.71 1.52 -0.42", "O -1.47 -0.04 -1.68", "O -1.39 2.49 1.21", "Hf 0.07 1.07 -2.65", "O 1.84 2.11 -2.30", "Hf -0.33 4.07 0.02", "Hf -2.55 1.44 -0.42", "Hf -0.78 1.02 2.65"], "next_state_found": {"method": "HSE06", "higher_by_eV": {"HSE06": 0.06}, "net_spin_μB": 0, "structure": "One In lies on a 7-fold site of Hf, with 7 O at 2.10 to 2.32 Å and 1 H at 2.34 Å. One H lies between the sites, with 1 O at 0.97 Å. Those two atoms are 2.34 Å apart."}}, {"method": "HSE06", "charge": -1, "stable_for_fermi_levels_eV": null, "net_spin_μB": 1, "structure": "One H lies between the sites, with 1 O at 0.97 Å. One In lies on a 7-fold site of Hf, with 7 O at 2.08 to 2.37 Å and 1 H at 2.61 Å. Those two atoms are 2.61 Å apart. Its largest moments, in μB, are 0.29 on Hf.", "energy_eV": {"HSE06": 10115.827}, "of_which_Kumagai_Oba_correction_eV": 0.154}, {"method": "HSE06", "charge": -2, "stable_for_fermi_levels_eV": [4.36, 5.69], "net_spin_μB": 0, "structure": "One H lies between the sites, with 3 Hf at 1.98 to 2.38 Å and 4 O at 2.14 to 2.29 Å. One In lies on a 7-fold site of Hf, with 7 O at 2.09 to 2.39 Å. Those two atoms are 3.14 Å apart.", "energy_eV": {"HSE06": 10118.946}, "of_which_Kumagai_Oba_correction_eV": 0.519, "nearest_atoms": ["H -0.24 -0.06 1.55", "In 0.24 0.06 -1.55", "Hf -0.20 -1.99 1.11", "Hf -0.67 0.02 3.55", "O 2.00 1.15 -1.25", "O 1.39 -1.50 -2.38", "O -2.03 -1.09 2.10", "O -1.40 1.59 2.30", "O 1.22 -0.89 0.20", "O -0.49 1.51 -3.00", "O -1.39 -1.08 -0.54", "O 0.45 -1.62 3.07", "O -0.91 1.63 -0.33", "Hf -2.39 0.43 0.66", "O -1.00 -1.07 -3.26", "O 1.47 1.93 1.34", "O 1.06 1.09 3.91"], "next_state_found": {"method": "HSE06", "higher_by_eV": {"HSE06": 0.09}, "net_spin_μB": 0, "structure": "One In lies on a 7-fold site of Hf, with 7 O at 2.07 to 2.40 Å. One H lies between the sites, with 2 Hf at 1.98 to 2.03 Å and 4 O at 2.14 to 2.26 Å. Those two atoms are 4.19 Å apart."}}, {"method": "HSE06", "charge": -3, "stable_for_fermi_levels_eV": null, "net_spin_μB": 1, "structure": "One In lies on a 7-fold site of Hf, with 7 O at 2.14 to 2.51 Å. One H lies between the sites, with 2 Hf at 2.01 to 2.03 Å and 4 O at 2.15 to 2.27 Å. Those two atoms are 3.05 Å apart. Its largest moments, in μB, are 0.40 on In.", "energy_eV": {"HSE06": 10125.117}, "of_which_Kumagai_Oba_correction_eV": 1.03}, {"method": "HSE06", "charge": -4, "stable_for_fermi_levels_eV": null, "net_spin_μB": 0, "structure": "One In lies on a 7-fold site of Hf, with 6 O at 2.18 to 2.62 Å. One H lies between the sites, with 3 Hf at 2.02 to 2.30 Å and 4 O at 2.13 to 2.32 Å. Those two atoms are 3.22 Å apart.", "energy_eV": {"HSE06": 10131.0}, "of_which_Kumagai_Oba_correction_eV": 1.706}], "search": {"charges_tried": [-6, -5, -4, -3, -2, -1, 0, 1, 2], "r2SCAN_relaxations_in_the_small_cell": 515, "r2SCAN_relaxations_in_the_main_cell": 43, "HSE06_relaxations": 26}, "host_crystal": {"lattice": "relaxed in r²SCAN", "primitive_cell_Å": ["5.1140 0.0000 -0.0063", "0.0000 5.1815 0.0000", "-0.8642 0.0000 5.2243"], "atoms_Å": ["Hf 0.8923 0.2168 1.5230", "Hf 3.3574 4.9648 3.6950", "Hf 3.7896 2.8075 1.0828", "Hf 0.4602 2.3740 4.1351", "O -0.1845 3.8465 2.7241", "O 4.4343 1.3350 2.4938", "O 4.0022 1.2557 5.1060", "O 0.2476 3.9258 0.1120", "O 1.6318 0.8613 3.4243", "O 2.6180 4.3202 1.7937", "O 2.1859 3.4521 4.4058", "O 2.0639 1.7294 0.8121"], "static_permittivity_in_r2SCAN_xx_yy_zz": [19.8, 18.3, 15.0], "supercells": {"small": {"atoms": 96, "nearest_image_Å": 10.6}, "main": {"atoms": 144, "nearest_image_Å": 12.4, "matrix": [[-1, 2, -1], [1, 2, 1], [2, -1, -1]], "k_point": [0.23, -0.23, -0.208]}, "large": {"atoms": 288, "nearest_image_Å": 15.9}}}, "notes_on_the_results": {"notes_with_values_in_HSE06_unless_they_name_another_method": ["In_Hf(+1) has a state in which atoms of the host have joined or left their sites to take the further holes, which isn't counted. It would lie under the less positive charges for a Fermi level below 0.79 eV. The state that is given lies 0.66 eV above it.", "In_Hf(+2) has a state in which atoms of the host have joined or left their sites to take the further holes, which isn't counted. It would lie under the less positive charges for a Fermi level below 0.59 eV.", "In HSE06 the host traps a hole by itself, 0.10 eV from the band's edge, so a further one that a defect holds no more than 0.05 eV deeper isn't counted."]}, "run_times": ["search of many r²SCAN relaxations, four at a time, in the small cell, 12 runs (96 to 97 atoms): 1,646 to 4,695 s each on 16 vCPUs (AMD EPYC).", "r²SCAN relaxation, in the main cell, 44 runs: 78 to 547 s each on 8 vCPUs (AMD EPYC, Intel Xeon).", "HSE06 band edges, in the primitive cell (12 atoms): 17 s on 32 vCPUs (AMD EPYC).", "r²SCAN band edges, in the primitive cell, 2 runs (12 atoms): 8 to 42 s each on 32 vCPUs (AMD EPYC).", "HSE06 relaxation, in the main cell, 27 runs: 7 to 43 s each on one H100.", "r²SCAN relaxation, in the large cell: 94 s on 32 vCPUs (AMD EPYC).", "r²SCAN relaxation, in the large cell, 2 runs: 7 s each on one H100.", "PBE0 relaxation, in the main cell, 5 runs: 6 to 27 s each on one H100.", "PBE0 band edges, in the primitive cell (12 atoms): 15 s on 32 vCPUs (AMD EPYC)."]}